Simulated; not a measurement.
{"formula": "NiCo16FeS16", "space_group": "P4/mmm", "property": "band gap", "method": {"name": "HSE06, without phonons or spin–orbit coupling", "program": "dft", "known_error": "In our tests HSE06 left no gap in two magnets that are measured to have one of about 1 eV or more."}, "notes": ["The calculation keeps the crystal's symmetry, so it could miss a gap that needs orbitals or charges to order, or atoms to pair."], "caution": "Some of these results are doubtful; see the notes after them.", "structure": {"cell": {"a": 6.89, "c": 9.754}, "sites": [["Ni", "1a", 0, 0, 0], ["Co", "8s", 0.2519, 0, 0.3748], ["Co", "8t", 0.2471, 0.5, 0.1274], ["Fe", "1d", 0.5, 0.5, 0.5], ["S", "2g", 0, 0, 0.2427], ["S", "2h", 0.5, 0.5, 0.2639], ["S", "4i", 0, 0.5, 0.2525], ["S", "4j", 0.2423, 0.2423, 0], ["S", "4k", 0.2637, 0.2637, 0.5]], "relaxed_in": "r²SCAN", "starting_structure": "a calculated one from the Materials Project"}, "values": {"band_gap_eV": 0.0, "sizes_of_the_largest_moments_within_atomic_spheres_μB": {"Co": 2.03, "Ni": 1.37, "Fe": 0.27, "S": 0.18}}, "ground_state": {"method": "r²SCAN", "program": "dft", "energy_above_hull_meV_per_atom": 72, "band_gap_eV": 0.0, "magnetic_order": "antiferromagnetic", "kind_of_order_is_decided_in_this_method": false}, "notes_on_the_results": {"notes": ["The moments change markedly in HSE06: one on Co is 2.03 μB, against 0.40 μB in r²SCAN.", "HSE06's run for the gap ends with other moments than the ground state's: the net moment per formula unit goes from 0.00 to 3.49 μB and the moment on one Ni goes from 0.00 to 1.37 μB.", "The remaining notes are on the crystal's structure and ground state.", "The magnetic order is undecided, since the lowest states are too close to rank with confidence. DFT often gives a metal weak moments that the real one lacks, so this one's may not be real."]}, "run_times": {"this_property": ["HSE06 single point with band energies, 2 runs (34 atoms, 32 k-points, bands at 5 k-points, spin-polarised): 31 min to 8.2 h each on 32 vCPUs.", "PBEsol+U single point, 7 runs (34 atoms, 8 k-points, spin-polarised): 10 s to 1.7 min each on 4 vCPUs (AMD EPYC), summing to 3.6 min.", "PBEsol+U search for the lowest filling of the orbitals (34 atoms, 8 k-points, spin-polarised, light settings): 11 min on 16 vCPUs (AMD EPYC).", "PBEsol+U single point, with its SCF unconverged, 2 runs (34 atoms, 8 k-points, spin-polarised): 2.4 to 3.6 min each on 4 vCPUs (AMD EPYC).", "PBEsol+U single point (34 atoms, 8 k-points, spin-polarised): 4.7 min on 16 vCPUs (Intel Xeon).", "Together these used 283 vCPU-hours."]}}